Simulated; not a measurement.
{"material": "amorphous HfO₂", "defect": "interstitial Al", "method": "These results are calculated by density functional theory, in the hybrid HSE06 unless a key names another functional. The film is modelled by 6 periodic cells, with no surface, which were chosen from 12 for a low energy and a wide gap. First the learned potential PET-MAD-S 1.6 quenched them from the melt at about 70 K/ps, with springs to keep hot anions from pairing. r²SCAN then aged each by keeping whichever of over 100 local disturbances lowered it, and r²SCAN+rVV10 relaxed it to zero stress. Plain r²SCAN then relaxed its atoms once more. Each site is a random hollow of a cell. The film only relaxes about the defect, and isn't melted or annealed with it, so an impurity that was there during growth may be bonded otherwise. The search can move the defect by a bond or more, and to another place at each charge. Our plane-wave PAW DFT code relaxed each charge at fixed volume and spin, first in r²SCAN (500 eV) from distorted starts and from the neighbouring charges' structures, and then in HSE06 (450 eV) from the best of those, at Γ. Spin–orbit coupling and zero-point motion are left out. Charged cells have Kumagai and Oba's correction, and vertical levels that of Gake et al., both in our own code, with the film's dielectric constants from perturbation theory in r²SCAN, at Γ in one to three of its cells.", "known_error": "In our tests, mostly on vacancies, H and main-group guests in oxides and nitrides, a site's thermodynamic level in HSE06 moved by 0.05 eV in VASP at the same structures (root mean square), by 0.2 in a cell four times as large, and by 0.2 with 60% more starts, which moved a mean of six sites by 0.1. Most hardly moved, and a few by 1 eV or more. Those starts moved HSE06's vertical levels by 0.4 eV, and formation energies in both HSE06 and r²SCAN by 0.2, apart from two sites in Si₃N₄. Where we compared them, HSE06's gaps of such cells lay from about 1.5 eV under measured ones (SiO₂ and AlN) to about 1 over (Nb₂O₅), so whether a level near an edge is in a real film's gap isn't settled.", "check_against_measurements": "In HSE06, eleven vertical levels in amorphous oxides were 0.9 eV from measured absorption, photoemission and detrapping energies (root mean square), which misses our bar of 0.6, though an absorption also has the attraction that these leave out. The error in a change was 1.2 eV, against 2.1 for predicting none. HSE06's thermodynamic levels in two silicate glasses failed against redox potentials in melts: under 80% of pairs were in order, and changes were worse than predicting none. A melt compensates each charge and these cells don't, and the errors follow the defect's charge, by about 1 eV for each unit.", "definitions": "A level is the Fermi level at which two relaxed charges are equal in energy, whatever barrier lies between them. A vertical level keeps the atoms of its first charge, and has no attraction between electron and hole. Each method's edges are its own highest filled and lowest empty levels of the same cell with nothing added. They can be tail states, and they and the film's own traps can lie on the miscoordinated atoms that a fast quench leaves. U is the level at which a charge gains an electron less that at which it loses one. It is given only at sites where every carrier is on or beside the defect, and the spin on the Al changes in both steps with no bond between anions made or broken, so its mean needn't be the difference of the mean levels. A carrier counts as spread if under about half of it lies in a sphere of 15 atoms' volume. So small a cell can't hold a shallow, hydrogen-like state. A state with no unpaired electron is spin-restricted. Each method has its own state of each charge, which is the lowest that it found, except that one with a spread carrier has to be 0.7 eV lower to count, and one with a carrier trapped elsewhere 0.5 eV. Charges that weren't tried can be lower, as the film itself can trap further carriers. A bond is any contact within 0.45 Å of the covalent radii's sum that no third atom bridges at over 80°. Formation energies have the Fermi level at the method's own valence edge, and exchange atoms with fcc Al. They leave out what the glass itself gained, where undoing the defect shows a gain. If the Al held all the change, its formal valence would be the charge. An atom's spin or share is that in its Voronoi cell.", "charges_tried": ["+3", "+2", "+1"], "site": "4 of 6", "place_angstrom": [3.4, 1.95, 8.55], "the_host_cells_atoms_by_number_of_bonds_in_r2scan": {"Hf": {"5": 1, "6": 12, "7": 23}, "O": {"2": 1, "3": 48, "4": 23}}, "structure_before_relaxing_made_from_the_r2scan_host": {"lattice_angstrom": [[10.731, 0.354, -0.204], [0.352, 11.184, -0.263], [-0.196, -0.263, 11.079]], "positions_angstrom": {"Hf1": [8.15, 4.39, 10.36], "Hf2": [6.52, 8.17, 0.96], "Hf3": [5.05, 9.75, 4.28], "Hf4": [5.68, 4.62, 1.51], "Hf5": [9.13, 2.59, 6.93], "Hf6": [9.93, 0.0, 9.22], "Hf7": [9.82, 0.9, 3.98], "Hf8": [9.76, 9.43, 1.29], "Hf9": [4.0, 7.22, 2.78], "Hf10": [4.37, 0.43, 7.4], "Hf11": [1.1, 4.89, 3.71], "Hf12": [6.21, 9.71, 9.57], "Hf13": [2.88, 9.16, 7.96], "Hf14": [6.88, 1.65, 9.15], "Hf15": [8.8, 4.62, 2.67], "Hf16": [0.75, 5.02, 8.54], "Hf17": [2.84, 2.95, 1.49], "Hf18": [4.22, 3.53, 9.6], "Hf19": [8.93, 1.56, 1.19], "Hf20": [5.09, 0.73, 1.25], "Hf21": [7.72, 10.66, 6.11], "Hf22": [0.79, 6.07, 0.69], "Hf23": [3.02, 6.62, 5.92], "Hf24": [1.5, 8.84, 3.81], "Hf25": [3.48, 6.77, 10.52], "Hf26": [1.32, 0.41, 6.57], "Hf27": [8.81, 7.66, 9.38], "Hf28": [3.44, 3.35, 5.3], "Hf29": [8.58, 8.11, 4.08], "Hf30": [6.67, 1.88, 3.67], "Hf31": [6.2, 4.93, 4.94], "Hf32": [9.03, 5.56, 6.01], "Hf33": [1.25, 0.03, 1.23], "Hf34": [10.7, 8.42, 6.75], "Hf35": [1.67, 1.64, 9.66], "Hf36": [5.88, 6.75, 8.15], "O37": [5.63, 9.95, 0.49], "O38": [5.1, 6.67, 1.01], "O39": [7.47, 6.11, 9.5], "O40": [10.81, 1.42, 2.28], "O41": [2.19, 3.48, 8.79], "O42": [7.95, 0.95, 5.09], "O43": [9.07, 11.05, 2.36], "O44": [10.54, 1.93, 5.62], "O45": [8.76, 2.49, 3.21], "O46": [7.03, 6.04, 6.59], "O47": [2.13, 6.72, 3.82], "O48": [0.91, 9.97, 7.49], "O49": [4.83, 2.74, 2.04], "O50": [7.5, 5.55, 1.09], "O51": [7.88, 6.13, 4.14], "O52": [3.53, 10.28, 5.97], "O53": [2.49, 0.38, 8.3], "O54": [5.38, 7.78, 9.98], "O55": [5.5, 0.1, 5.78], "O56": [1.67, 4.58, 1.75], "O57": [1.22, 2.21, 0.44], "O58": [6.34, -0.13, 8.14], "O59": [2.55, 7.16, 1.2], "O60": [5.06, 2.26, 8.2], "O61": [8.18, 8.28, 2.1], "O62": [4.12, 7.58, 7.42], "O63": [6.98, 1.55, 1.65], "O64": [10.22, 4.3, 7.11], "O65": [2.44, 3.2, 3.6], "O66": [2.91, 1.73, 6.24], "O67": [9.73, 9.28, 8.5], "O68": [1.78, 5.71, 10.11], "O69": [10.23, 11.03, 0.0], "O70": [3.05, 0.75, 1.72], "O71": [9.72, 6.76, 7.74], "O72": [7.91, 3.78, 5.74], "O73": [10.1, 5.19, 10.02], "O74": [3.5, 1.85, 10.62], "O75": [8.49, 0.78, 7.7], "O76": [9.36, 9.54, 5.64], "O77": [4.84, 5.41, 3.28], "O78": [4.58, 10.01, 8.48], "O79": [1.73, 8.3, 5.84], "O80": [1.09, 10.66, 4.57], "O81": [3.34, 9.27, 3.18], "O82": [6.86, 3.97, 3.11], "O83": [3.91, 4.5, 0.41], "O84": [5.89, 0.49, 10.49], "O85": [5.64, 8.46, 2.71], "O86": [1.08, 9.51, 1.84], "O87": [5.39, 2.95, 4.89], "O88": [10.1, 4.61, 4.29], "O89": [6.19, 3.38, 10.49], "O90": [7.15, 8.39, 8.21], "O91": [10.33, 7.99, -0.09], "O92": [2.65, 8.36, 9.71], "O93": [4.42, 7.64, 4.81], "O94": [6.98, 9.12, 4.89], "O95": [10.78, 1.75, 8.21], "O96": [1.06, -0.29, 10.27], "O97": [4.49, 5.06, 6.08], "O98": [8.91, 12.51, 9.95], "O99": [8.02, 9.16, -0.31], "O100": [4.52, 5.47, 9.13], "O101": [-0.42, 8.39, 3.39], "O102": [1.52, 6.6, 7.56], "O103": [5.43, 0.21, 3.24], "O104": [2.0, 4.79, 5.6], "O105": [8.94, 3.34, 11.97], "O106": [10.29, 6.02, 2.15], "O107": [8.04, 3.32, 8.59], "O108": [10.03, 7.14, 5.25], "Al109": [3.4, 1.95, 8.55]}}, "gap_in_hse06_ev": 5.55, "gap_in_r2scan_ev": 4.42, "levels": [{"charges": "+3/+2", "above_valence_edge_in_hse06_ev": 4.17, "below_conduction_edge_in_hse06_ev": 1.38, "above_valence_edge_in_r2scan_ev": 3.32, "notes_on_hse06": ["Here a carrier lies mainly on the film's atoms beyond the defect's first neighbours at charge +2, in a trap that the film has anyway or that the defect made."]}, {"charges": "+2/+1", "above_valence_edge_in_hse06_ev": 4.18, "below_conduction_edge_in_hse06_ev": 1.37, "above_valence_edge_in_r2scan_ev": 3.53, "notes_on_hse06": ["Here a carrier lies mainly on the film's atoms beyond the defect's first neighbours at charge +2, in a trap that the film has anyway or that the defect made."]}], "vertical_levels": [{"from_charge": "+1", "to_charge": "+2", "above_valence_edge_in_hse06_ev": 2.11, "below_conduction_edge_in_hse06_ev": 3.44}], "states_in_hse06": [{"charge": "+3", "unpaired_electrons": 0, "lowest_of_the_charges_tried_at_fermi_levels": "below 4.17 eV", "formation_energy_in_r2scan_ev": -8.74, "correction_included_in_hse06_ev": 1.02, "bonds_of_the_added_Al": "O at 1.78, O at 1.81, O at 1.82, O at 1.84 Å", "unpaired_electrons_tried_in_either_method": [0], "starts": {"HSE06": 1, "r²SCAN": 10}, "largest_force_ev_per_angstrom": 0.043, "relaxed_positions_of_atoms_that_moved_over_0.15_angstrom": {"Hf2": [6.42, 8.34, 1.01], "Hf3": [4.96, 9.44, 4.52], "Hf11": [1.14, 4.77, 3.8], "Hf17": [2.73, 3.23, 1.3], "Hf18": [4.41, 3.58, 9.59], "Hf20": [5.04, 0.94, 1.06], "Hf24": [1.4, 8.75, 3.93], "Hf28": [3.77, 1.88, 3.9], "Hf30": [6.86, 1.89, 3.64], "Hf31": [6.06, 4.79, 5.01], "Hf33": [1.29, -0.15, 1.29], "Hf35": [1.65, 1.86, 9.56], "O37": [5.6, 10.14, 0.51], "O40": [10.89, 1.44, 2.11], "O41": [2.42, 3.58, 8.3], "O47": [2.12, 6.68, 3.97], "O49": [4.64, 2.87, 2.13], "O53": [2.59, 0.82, 8.13], "O56": [2.12, 5.01, 1.98], "O57": [1.27, 3.38, -0.07], "O59": [2.56, 7.3, 1.14], "O65": [2.18, 3.02, 3.4], "O66": [3.01, 1.92, 5.87], "O69": [10.37, 10.94, -0.01], "O70": [2.94, 0.97, 1.84], "O73": [9.99, 5.41, 9.97], "O81": [3.25, 9.18, 3.33], "O83": [4.05, 4.58, 0.33], "O85": [5.5, 8.54, 2.76], "O87": [5.34, 2.8, 4.75], "O93": [4.42, 7.52, 4.91], "O96": [1.06, 0.13, 10.41], "O97": [4.34, 4.81, 6.24], "O98": [8.9, 12.34, 9.91], "O103": [5.19, 0.57, 3.21], "O104": [1.9, 4.7, 5.73], "O106": [10.42, 5.73, 2.07], "Al109": [3.02, 3.6, 6.56]}}, {"charge": "+2", "unpaired_electrons": 1, "carriers": "some trapped elsewhere in the film", "lowest_of_the_charges_tried_at_fermi_levels": "above 4.17 eV and below 4.18 eV", "formation_energy_in_r2scan_ev": -5.42, "correction_included_in_hse06_ev": 0.67, "bonds_of_the_added_Al": "O at 1.77, O at 1.80, O at 1.82, O at 1.84 Å", "atoms_with_most_spin": [{"atom": "Hf28", "spin": 0.43, "from_the_added_atom_angstrom": 3.3, "bonds": "O at 2.05, O at 2.07, O at 2.13, O at 2.13, O at 2.34, O at 2.46 Å"}, {"atom": "Hf3", "spin": 0.19, "from_the_added_atom_angstrom": 5.7, "bonds": "O at 2.07, O at 2.10, O at 2.15, O at 2.15, O at 2.18, O at 2.31, O at 2.62 Å"}], "unpaired_electrons_tried_in_either_method": [1], "starts": {"HSE06": 2, "r²SCAN": 31}, "largest_force_ev_per_angstrom": 0.009, "relaxed_positions_of_atoms_that_moved_over_0.15_angstrom": {"Hf2": [6.41, 8.34, 0.99], "Hf3": [4.86, 9.68, 4.37], "Hf4": [5.68, 4.73, 1.64], "Hf11": [1.17, 4.72, 3.81], "Hf17": [2.76, 3.18, 1.34], "Hf18": [4.42, 3.57, 9.6], "Hf20": [5.08, 0.94, 1.05], "Hf22": [0.88, 5.93, 0.68], "Hf24": [1.36, 8.71, 3.91], "Hf28": [3.76, 1.74, 3.97], "Hf30": [6.86, 1.87, 3.6], "Hf31": [6.07, 4.73, 5.02], "Hf33": [1.31, -0.21, 1.3], "Hf35": [1.64, 1.88, 9.57], "O37": [5.62, 10.14, 0.47], "O40": [10.92, 1.39, 2.1], "O41": [2.42, 3.59, 8.31], "O42": [8.07, 0.9, 5.0], "O45": [8.88, 2.49, 3.11], "O47": [2.09, 6.66, 3.95], "O49": [4.69, 2.83, 2.12], "O53": [2.57, 0.8, 8.18], "O56": [2.14, 4.96, 2.01], "O57": [1.3, 3.4, -0.04], "O65": [2.19, 2.95, 3.43], "O66": [3.01, 1.93, 5.95], "O69": [10.37, 10.92, -0.03], "O70": [2.97, 0.93, 1.79], "O73": [10.01, 5.39, 9.95], "O81": [3.16, 9.2, 3.24], "O83": [4.07, 4.56, 0.35], "O85": [5.44, 8.59, 2.7], "O86": [0.98, 9.4, 1.95], "O87": [5.39, 2.75, 4.77], "O89": [6.28, 3.32, 10.36], "O91": [10.36, 7.89, 0.05], "O96": [1.04, 0.15, 10.44], "O97": [4.36, 4.82, 6.24], "O98": [8.92, 12.35, 9.9], "O101": [-0.55, 8.3, 3.41], "O103": [5.3, 0.51, 3.17], "O104": [1.92, 4.72, 5.74], "O106": [10.44, 5.7, 2.07], "Al109": [3.03, 3.62, 6.57]}}, {"charge": "+1", "unpaired_electrons": 0, "carriers": "on or beside the defect", "lowest_of_the_charges_tried_at_fermi_levels": "above 4.18 eV", "formation_energy_in_r2scan_ev": -1.89, "correction_included_in_hse06_ev": 0.17, "bonds_of_the_added_Al": "O at 1.84, O at 1.92, O at 1.95, Hf at 2.95 Å", "other_minima": [{"uncorrected_energy_over_this_in_hse06_ev": -0.16, "unpaired_electrons": 0, "carriers": "some trapped elsewhere in the film"}], "unpaired_electrons_tried_in_either_method": [0, 2], "starts": {"HSE06": 2, "r²SCAN": 45}, "largest_force_ev_per_angstrom": 0.026, "relaxed_positions_of_atoms_that_moved_over_0.15_angstrom": {"Hf2": [6.39, 8.37, 1.02], "Hf3": [4.8, 9.75, 4.42], "Hf5": [9.28, 2.56, 6.94], "Hf11": [1.17, 4.75, 3.84], "Hf13": [2.89, 9.01, 8.26], "Hf16": [0.76, 5.19, 8.45], "Hf17": [2.71, 3.12, 1.28], "Hf18": [4.39, 3.57, 9.59], "Hf20": [5.05, 0.96, 1.11], "Hf22": [0.8, 5.9, 0.65], "Hf24": [1.32, 8.54, 3.65], "Hf26": [1.51, -0.22, 6.18], "Hf28": [3.74, 1.97, 4.14], "Hf30": [6.84, 1.91, 3.64], "Hf31": [6.12, 4.81, 5.03], "Hf33": [1.29, -0.21, 1.22], "Hf35": [1.66, 1.83, 9.42], "O37": [5.6, 10.16, 0.53], "O40": [10.9, 1.39, 2.07], "O41": [2.46, 3.66, 8.3], "O44": [10.67, 1.6, 5.72], "O45": [8.88, 2.53, 3.11], "O47": [2.17, 6.61, 3.95], "O48": [1.05, 9.94, 7.65], "O49": [4.64, 2.87, 2.13], "O52": [3.68, 9.95, 6.37], "O53": [2.39, 0.97, 7.68], "O56": [1.97, 4.84, 1.95], "O57": [1.32, 3.27, -0.14], "O61": [8.01, 8.31, 2.13], "O62": [4.12, 7.57, 7.57], "O65": [2.15, 2.98, 3.46], "O66": [2.94, 0.32, 4.82], "O69": [10.35, 10.96, -0.07], "O70": [2.93, 0.93, 1.63], "O73": [10.06, 5.31, 9.91], "O78": [4.31, 10.31, 8.82], "O79": [1.61, 8.46, 5.72], "O80": [0.85, 10.41, 4.26], "O81": [3.16, 9.18, 3.25], "O83": [4.02, 4.59, 0.35], "O85": [5.46, 8.64, 2.74], "O86": [0.99, 9.3, 1.75], "O92": [2.64, 8.39, 10.06], "O95": [10.57, 1.9, 8.46], "O96": [1.14, 0.04, 10.32], "O97": [4.38, 5.06, 6.23], "O101": [-0.61, 8.23, 3.3], "O102": [1.57, 6.93, 7.67], "O103": [5.24, 0.59, 3.25], "O104": [1.85, 4.91, 5.87], "O106": [10.39, 5.82, 2.13], "Al109": [3.08, 3.67, 6.46]}}]}